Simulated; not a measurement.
{"material": "amorphous SiO₂/largely crystalline HfO₂ with an oxide layer of 50% Ta and 50% Y", "family": "dipole layers between amorphous silica and largely crystalline hafnia", "design": {"dopant": "Y", "codopant": "Ta", "share": 50}, "added_cations_1e14_per_cm2": {"Ta": 3.63, "Y": 3.63}, "method": "Learned potentials made this structure. NEP89 quenched the two films, and PET-MAD relaxed them, and then, with every mass set to 25 u, melted the middle of the stack at 5000 K, held it at 3200 K for 4.5 ps, cooled it to 1400 K in 9 ps and then to 100 K, and relaxed it. r²SCAN at 500 eV (PAW, Γ point, dipole correction) then relaxed it for up to 12 steps, towards 0.12 eV/Å. Atoms tagged 0 stayed where the potentials put them, and those tagged 2 moved as one body. The undoped stacks' and crystalline oxides' values were calculated beforehand in the DFT code, with the same PAW files. A threshold shift is the vacuum step of a blank, which is the same stack with a layer of HfO₂, less this stack's.", "check_against_measurements": "This method missed its check: for six elements, differences between mean shifts were 0.32 V off, where 0.25 was allowed and predicting no change gives 0.44. That supports a large change's direction, and not its size. The other quantities are unchecked. Measured with Y alone, in other stacks: −0.14 V for 0.1 nm of its oxide, and −0.22 V for 0.7 nm (Zheng et al., IEEE Transactions on Electron Devices, 2022).", "limits": "There is no silicon channel, gate metal or fixed charge, and the layer was put at the interface by hand. The potentials have no explicit long-range electrostatics. PET-MAD's energies favour large dipoles more than r²SCAN's do, so it probably exaggerates differences between layers. The slab's free faces can set its gap. The melt's height is fixed by an assumed volume for each oxide, which the added thickness mostly repeats.", "note": "This is one small glass. Its step scatters from glass to glass by 0.6 to 1.2 V, depending on the layer, so only the mean of many is a prediction. A state's shares are as the DFT code divides it among the atoms, and another division would give other shares.", "zero_of_the_shifts": "The blank only adds HfO₂ to HfO₂, which should shift nothing, yet its vacuum step lies 0.26 ± 0.05 V from that of the stack with no layer, for an unknown cause. So the zero of these shifts is unsure by about that much, and those from the blank were mostly more negative than the measured ones. This layer's mean shift is negative from the blank and positive from the stack with no layer, so the calculation doesn't show which way it moves a threshold.", "threshold_shift_of_all_cells_V": {"mean": -0.255, "standard_error": 0.076, "cells": 125, "mean_from_the_stack_with_no_layer": 0.014}, "r2SCAN": {"vacuum_step_hafnia_less_silica_eV": -0.513, "slab_gap_eV": 3.85, "highest_filled_state_shares": {"Si": 0.0, "O": 0.95, "Hf": 0.05, "Ta": 0.0, "Y": 0.0}, "lowest_empty_state_shares": {"Si": 0.01, "O": 0.37, "Hf": 0.07, "Ta": 0.5, "Y": 0.04}, "threshold_shift_V": -1.353, "largest_force_left_eV_per_angstrom": 0.118, "dopants": {"Ta": {"effective_coordination_number": 4.55, "oxygen_bond_angstrom": 1.902, "share_of_its_oxygens_on_Si": 0.12, "share_of_its_oxygens_on_Hf": 0.47}, "Y": {"effective_coordination_number": 5.79, "oxygen_bond_angstrom": 2.307, "share_of_its_oxygens_on_Si": 0.42, "share_of_its_oxygens_on_Hf": 0.37}}, "Si_O_Si_bridges": 43, "oxygens_on_one_Si": 10, "O_O_bonds": 0}, "structure_from_the_learned_potentials": {"cell_angstrom": [10.5, 10.5, 30.0], "elements": "Si O O O O Si O Si O O O O O O O O Si O O O O Si Si O Si Si Si Si O O O O O O O O O Si O O O Si Si O O O Si O Si Si Si Si O O Si O O O O O O O Si Si O O Si Si O Si O O O O O O O Hf O O O O O O Hf Hf Hf Hf Hf Hf Hf O O Hf Hf Hf Hf Hf Hf Hf Hf Hf Hf O O O O O Hf O O O Hf O O Hf O O O O O O O O O O O O O Hf O O Hf O O O O O Hf O O O O O O Ta O Y O O Ta Y O Ta O Y O O O O Y O O O Ta O O O", "tags": "000001100110010111111111100010001000000110111110011101001001010011111110221112121112121112222121111112212212211121221112221222122211222211122112111111111111111111111111", "positions_angstrom": [[9.438, 1.567, 7.552], [3.667, 6.087, 7.712], [10.252, 8.343, 5.932], [7.912, 2.169, 7.705], [0.241, 3.894, 8.833], [2.251, 0.034, 16.956], [4.773, 2.38, 14.71], [0.986, 3.529, 7.46], [6.335, 0.138, 7.467], [6.697, 4.423, 10.682], [5.91, 0.591, 13.292], [3.45, 8.221, 9.235], [4.907, 9.695, 5.575], [1.394, 2.061, 11.03], [9.073, 8.654, 8.431], [2.182, 3.921, 12.577], [1.681, 5.396, 12.064], [7.478, 1.878, 11.546], [1.262, 5.567, 10.502], [2.372, 10.28, 18.577], [5.783, 0.581, 17.03], [6.337, 6.035, 10.678], [7.492, 0.801, 12.762], [2.869, 6.424, 12.355], [10.347, 5.052, 9.865], [6.342, 1.71, 7.822], [2.511, 9.424, 8.645], [1.383, 8.343, 6.135], [0.63, 2.005, 13.68], [2.467, 2.821, 7.582], [5.47, 8.047, 7.515], [5.261, 2.635, 7.006], [3.743, 2.874, 18.998], [9.355, 0.16, 6.772], [1.267, 4.969, 6.786], [10.402, 2.577, 6.696], [9.43, 6.233, 9.172], [3.481, 10.419, 5.987], [10.253, 1.352, 8.946], [1.766, 10.291, 9.769], [5.226, 6.213, 9.533], [2.72, 5.62, 6.465], [4.7, 1.843, 13.229], [9.547, 4.362, 11.103], [5.997, 2.098, 9.404], [8.255, 6.064, 12.692], [1.809, 2.341, 12.583], [7.583, 8.795, 6.186], [6.082, 9.27, 6.651], [6.329, 2.824, 10.827], [9.607, 9.47, 11.933], [8.832, 7.622, 9.656], [2.229, 6.995, 5.701], [10.134, 0.312, 11.28], [9.071, 9.065, 6.842], [2.196, 9.582, 5.416], [9.16, 3.747, 13.669], [1.453, 8.596, 7.741], [3.56, 4.339, 5.799], [7.377, 7.21, 10.208], [3.37, 10.364, 7.627], [9.653, 8.253, 10.89], [4.518, 7.212, 8.524], [3.714, 2.834, 6.485], [8.532, 1.272, 13.9], [0.339, 5.71, 12.941], [9.659, 2.373, 14.369], [9.385, 4.962, 12.621], [3.126, 1.424, 12.938], [0.656, 0.901, 10.191], [10.364, 9.004, 13.254], [3.457, 1.497, 5.556], [0.299, 9.828, 22.557], [3.804, 2.054, 22.765], [10.167, 7.642, 15.526], [7.06, 8.973, 18.93], [5.568, 7.26, 17.079], [7.302, 0.582, 24.146], [9.622, 2.355, 16.0], [7.298, 9.828, 22.559], [2.184, 0.646, 20.801], [5.658, 3.442, 20.933], [3.298, 9.783, 15.986], [5.55, 6.989, 24.577], [5.518, 7.358, 19.177], [3.802, 0.58, 24.144], [7.298, 4.188, 20.069], [9.345, 2.346, 18.002], [1.688, 7.336, 19.26], [2.05, 8.419, 23.042], [9.051, 3.172, 23.061], [9.049, 4.546, 24.53], [2.052, 1.732, 24.581], [8.733, 7.664, 19.62], [5.551, 8.419, 23.041], [0.391, 10.045, 20.468], [9.429, 9.16, 16.799], [1.983, 1.914, 19.178], [3.843, 4.285, 20.41], [9.465, 5.712, 16.787], [3.705, 9.738, 20.376], [7.3, 5.838, 24.156], [3.8, 5.839, 24.155], [2.223, 5.652, 20.141], [9.05, 6.988, 24.576], [5.549, 9.793, 24.508], [8.753, 7.396, 17.637], [2.048, 4.546, 24.53], [5.552, 3.171, 23.062], [3.576, 8.041, 18.954], [7.864, 9.281, 15.585], [1.983, 3.264, 20.917], [0.3, 5.838, 24.154], [3.165, 4.412, 16.662], [3.799, 4.579, 22.576], [0.301, 0.582, 24.145], [9.167, 8.992, 20.981], [8.605, 0.348, 17.761], [0.068, 8.749, 18.842], [0.3, 4.58, 22.575], [5.55, 4.547, 24.53], [7.301, 4.581, 22.575], [1.886, 8.57, 20.885], [0.301, 2.057, 22.766], [9.053, 9.791, 24.509], [2.049, 6.988, 24.575], [9.058, 3.631, 20.824], [3.801, 7.302, 22.76], [0.3, 7.302, 22.758], [9.051, 8.418, 23.042], [5.226, 8.399, 20.888], [10.258, 6.361, 19.945], [2.052, 3.171, 23.061], [9.052, 1.731, 24.583], [7.3, 7.302, 22.759], [7.303, 2.056, 22.767], [0.34, 4.75, 15.612], [8.688, 4.38, 18.096], [0.395, 4.519, 20.416], [5.554, 1.731, 24.584], [2.052, 9.794, 24.51], [4.948, 5.501, 19.382], [7.418, 2.238, 18.983], [3.796, 9.827, 22.557], [1.096, 6.405, 17.516], [6.74, 0.384, 18.594], [0.586, 3.436, 18.678], [4.496, 2.701, 16.801], [7.94, 5.869, 15.518], [4.786, 5.416, 14.573], [1.935, 5.549, 16.066], [1.657, 8.771, 14.556], [10.464, 1.153, 19.354], [6.055, 5.864, 15.911], [8.02, 9.772, 12.366], [8.41, 7.708, 14.083], [5.212, 0.396, 19.716], [7.319, 6.254, 19.892], [2.377, 1.652, 17.032], [6.092, 7.571, 14.456], [5.495, 9.515, 15.288], [3.91, 8.728, 13.659], [2.638, 6.856, 14.931], [5.112, 2.729, 11.921], [4.4, 6.928, 13.411], [5.999, 4.334, 16.899], [5.594, 6.545, 12.02], [0.807, 10.01, 16.323]]}, "structure_after_r2SCAN": {"cell_angstrom": [10.5, 10.5, 30.0], "elements": "Si O O O O Si O Si O O O O O O O O Si O O O O Si Si O Si Si Si Si O O O O O O O O O Si O O O Si Si O O O Si O Si Si Si Si O O Si O O O O O O O Si Si O O Si Si O Si O O O O O O O Hf O O O O O O Hf Hf Hf Hf Hf Hf Hf O O Hf Hf Hf Hf Hf Hf Hf Hf Hf Hf O O O O O Hf O O O Hf O O Hf O O O O O O O O O O O O O Hf O O Hf O O O O O Hf O O O O O O Ta O Y O O Ta Y O Ta O Y O O O O Y O O O Ta O O O", "tags": "000001100110010111111111100010001000000110111110011101001001010011111110221112121112121112222121111112212212211121221112221222122211222211122112111111111111111111111111", "positions_angstrom": [[9.438, 1.567, 7.552], [3.667, 6.087, 7.712], [10.252, 8.343, 5.932], [7.912, 2.169, 7.705], [0.241, 3.894, 8.833], [2.307, 0.269, 16.929], [4.792, 2.575, 14.67], [0.986, 3.529, 7.46], [6.335, 0.138, 7.467], [6.722, 4.468, 10.671], [5.953, 0.728, 13.322], [3.45, 8.221, 9.235], [4.907, 9.695, 5.575], [1.444, 2.093, 11.005], [9.073, 8.654, 8.431], [2.248, 3.992, 12.508], [1.752, 5.473, 12.013], [7.503, 1.953, 11.53], [1.299, 5.614, 10.453], [2.443, 10.517, 18.546], [5.838, 0.8, 17.0], [6.343, 6.076, 10.68], [7.529, 0.913, 12.772], [2.944, 6.501, 12.289], [10.376, 5.074, 9.86], [6.342, 1.71, 7.822], [2.511, 9.424, 8.645], [1.383, 8.343, 6.135], [0.662, 2.125, 13.651], [2.467, 2.821, 7.582], [5.47, 8.047, 7.515], [5.261, 2.635, 7.006], [3.783, 3.144, 18.96], [9.355, 0.16, 6.772], [1.267, 4.969, 6.786], [10.402, 2.577, 6.696], [9.43, 6.233, 9.172], [3.481, 10.419, 5.987], [10.253, 1.352, 8.946], [1.773, 10.304, 9.765], [5.228, 6.227, 9.537], [2.72, 5.62, 6.465], [4.723, 1.957, 13.224], [9.598, 4.422, 11.129], [6.005, 2.117, 9.399], [8.348, 6.206, 12.694], [1.849, 2.422, 12.552], [7.583, 8.795, 6.186], [6.082, 9.27, 6.651], [6.344, 2.874, 10.806], [9.614, 9.545, 11.913], [8.839, 7.632, 9.659], [2.229, 6.995, 5.701], [10.146, 0.382, 11.27], [9.071, 9.065, 6.842], [2.196, 9.582, 5.416], [9.206, 3.893, 13.692], [1.453, 8.596, 7.741], [3.56, 4.339, 5.799], [7.376, 7.241, 10.186], [3.37, 10.364, 7.627], [9.63, 8.313, 10.886], [4.518, 7.212, 8.524], [3.714, 2.834, 6.485], [8.575, 1.409, 13.89], [0.429, 5.792, 12.909], [9.704, 2.51, 14.359], [9.455, 5.084, 12.626], [3.152, 1.498, 12.949], [0.682, 0.937, 10.183], [10.405, 9.1, 13.219], [3.457, 1.497, 5.556], [0.347, 10.104, 22.545], [3.851, 2.33, 22.753], [10.238, 7.86, 15.528], [7.118, 9.215, 18.925], [5.631, 7.504, 17.063], [7.35, 0.858, 24.133], [9.69, 2.516, 15.984], [7.345, 10.104, 22.546], [2.229, 0.904, 20.766], [5.701, 3.695, 20.924], [3.357, 10.016, 15.959], [5.597, 7.264, 24.564], [5.573, 7.611, 19.176], [3.849, 0.856, 24.132], [7.341, 4.447, 20.074], [9.384, 2.565, 17.993], [1.746, 7.583, 19.251], [2.098, 8.695, 23.029], [9.098, 3.448, 23.049], [9.096, 4.822, 24.518], [2.099, 2.008, 24.569], [8.789, 7.905, 19.614], [5.598, 8.694, 23.029], [0.439, 10.298, 20.457], [9.493, 9.384, 16.783], [2.032, 2.17, 19.148], [3.894, 4.532, 20.393], [9.51, 5.94, 16.821], [3.756, 9.993, 20.356], [7.347, 6.114, 24.143], [3.847, 6.115, 24.143], [2.274, 5.898, 20.125], [9.097, 7.263, 24.564], [5.596, 10.069, 24.496], [8.801, 7.638, 17.632], [2.096, 4.822, 24.518], [5.599, 3.446, 23.05], [3.636, 8.278, 18.945], [7.92, 9.462, 15.571], [2.033, 3.512, 20.895], [0.347, 6.114, 24.142], [3.196, 4.647, 16.634], [3.846, 4.854, 22.564], [0.349, 0.858, 24.132], [9.224, 9.234, 20.966], [8.653, 0.575, 17.731], [0.114, 9.003, 18.825], [0.347, 4.856, 22.562], [5.598, 4.823, 24.517], [7.348, 4.856, 22.563], [1.931, 8.829, 20.866], [0.348, 2.333, 22.753], [9.101, 10.067, 24.497], [2.097, 7.264, 24.562], [9.103, 3.888, 20.818], [3.848, 7.578, 22.747], [0.347, 7.577, 22.745], [9.098, 8.693, 23.029], [5.273, 8.654, 20.875], [10.317, 6.597, 19.895], [2.1, 3.447, 23.049], [9.099, 2.006, 24.571], [7.348, 7.577, 22.746], [7.35, 2.332, 22.754], [0.356, 4.962, 15.649], [8.717, 4.604, 18.092], [0.445, 4.765, 20.407], [5.601, 2.007, 24.571], [2.099, 10.069, 24.497], [5.021, 5.753, 19.388], [7.472, 2.456, 18.976], [3.843, 10.103, 22.544], [1.195, 6.673, 17.488], [6.786, 0.62, 18.572], [0.618, 3.685, 18.665], [4.529, 2.921, 16.77], [7.992, 6.078, 15.542], [4.814, 5.614, 14.594], [1.962, 5.776, 16.032], [1.716, 8.998, 14.518], [10.513, 1.393, 19.326], [6.1, 6.086, 15.909], [8.042, 9.878, 12.38], [8.462, 7.862, 14.095], [5.248, 0.644, 19.677], [7.382, 6.5, 19.891], [2.419, 1.89, 17.001], [6.141, 7.738, 14.425], [5.55, 9.667, 15.321], [3.956, 8.893, 13.621], [2.663, 7.056, 14.847], [5.116, 2.787, 11.879], [4.424, 7.086, 13.393], [6.033, 4.561, 16.9], [5.635, 6.61, 12.024], [0.87, 10.236, 16.29]]}, "run_times": ["melt and quench of 2 cells with the learned potential PET-MAD, 64 runs (168 atoms): 2,266 to 6,217 s each on 4 vCPUs (AMD EPYC, Intel Xeon).", "r²SCAN relaxation, 128 runs (168 atoms): 132 to 744 s each on 16 vCPUs (AMD EPYC, Intel Xeon).", "HSE06 single point, 4 runs (168 atoms): 416 to 631 s each on 16 vCPUs (AMD EPYC)."]}